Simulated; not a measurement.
{"formula": "Ge2TeS", "space_group": "P2_1/m", "property": "elastic stiffness", "method": {"name": "r²SCAN, from the stresses under strains of about 1% with the atoms relaxed, at 0 K", "program": "dft", "known_error": "In our tests of r²SCAN on semiconductors and insulators without moments, the bulk modulus was typically 6% from the measured one (167 crystals), and the shear modulus 4%, mostly too high (57)."}, "notes": ["The constants are the independent ones, in Voigt's notation, with x along a and y in the plane of a and b.", "The first three moduli are a polycrystal's, as Hill's means of Reuss's and Voigt's bounds, and they give the sound speeds and the Debye temperature. The hydrostatic bulk modulus is a single crystal's, in the limit of zero pressure. The minimum conductivity is Cahill's estimate of what vibrations alone would carry in the same solid fully disordered, at high temperature, and isn't the crystal's.", "An elastically stable crystal can still have unstable vibrations.", "The values leave out spin–orbit coupling."], "caution": "Some of these results are doubtful; see the notes after them.", "structure": {"cell": {"a": 5.981, "b": 4.016, "c": 8.498, "beta": 98.33}, "sites": [["Ge", "2e", 0.226, 0.25, 0.4589], ["Ge", "2e", 0.2253, 0.25, 0.9159], ["Te", "2e", 0.7213, 0.25, 0.8564], ["S", "2e", 0.8316, 0.25, 0.3676]], "relaxed_in": "r²SCAN", "starting_structure": "a calculated one from the Alexandria database"}, "values": {"bulk_modulus_GPa": 21.8, "shear_modulus_GPa": 16.5, "young_modulus_GPa": 39.6, "poisson_ratio": 0.2, "elastically_stable": true, "elastic_constants_GPa": {"C11": 79.8, "C12": -0.5, "C13": -4.5, "C22": 81.8, "C23": 27.4, "C33": 26.4, "C44": 29.3, "C55": 7.1, "C66": 12.3, "C15": -1.1, "C25": -4.0, "C35": -1.4, "C46": -1.5}, "density_g_per_cm3": 5.01, "hydrostatic_bulk_modulus_GPa": 17.8, "bulk_modulus_bounds_GPa": [17.8, 25.9], "shear_modulus_bounds_GPa": [12.3, 20.8], "universal_anisotropy_index": 3.9, "bulk_over_shear_modulus": 1.32, "young_moduli_along_x_y_z_GPa": [78.5, 52.3, 17.0], "linear_compressibilities_along_x_y_z_per_TPa": [15.1, -1.41, 42.4], "longitudinal_sound_speed_km_per_s": 2.96, "transverse_sound_speed_km_per_s": 1.82, "mean_sound_speed_km_per_s": 2.0, "debye_temperature_K": 203, "minimum_lattice_thermal_conductivity_W_per_m_K": 0.43}, "ground_state": {"method": "r²SCAN", "program": "dft", "energy_above_hull_meV_per_atom": 106, "magnetic_order": "none"}, "notes_on_the_results": {"notes": ["The crystal is so anisotropic that its polycrystal's moduli are only a rough guide.", "The remaining notes are on the crystal's structure and ground state.", "Without spin–orbit coupling, a narrow gap in r²SCAN of a compound of Sb, Te, Hg or Tl can be too wide as well as too narrow."]}, "run_times": {"this_property": ["r²SCAN relaxation in a fixed cell for the elastic constants, 9 runs (8 atoms, 252 k-points): from 13 s (5 steps) to 35 s (6 steps) on 16 vCPUs, summing to 3.6 min.", "r²SCAN single point for the elastic constants (8 atoms, 252 k-points): 16 s on 4 vCPUs (AMD EPYC).", "Together these used 59 vCPU-minutes."]}}